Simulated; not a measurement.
{"formula": "Zr3Te", "space_group": "I-4", "property": "dilute substitutional solute", "of": {"solute": "Mn"}, "method": {"name": "r²SCAN supercell, relaxed in a fixed cell and corrected for its strain", "program": "dft", "known_error": "In pure non-magnetic metals, plain r²SCAN missed 22 measured heats of solution by 0.13 eV on average and up to 0.5, 32 changes of volume by 0.6 Å³ and up to 3.8, with transition metals' the worst, and 18 bindings with a vacancy by 0.07 eV and up to 0.2, and all three heats at saturation were 0.3 to 0.7 eV too high; no compound was checked."}, "notes": ["One atom of Mn took the place of one of Te or Zr in a supercell of 48 atoms that repeats every 11.4 Å, and the atoms were relaxed in the fixed cell. Each of four unlike sites was calculated.", "An element's sites are numbered in the order in which the structure lists them.", "The values leave out spin–orbit coupling."], "structure": {"cell": {"a": 11.391, "c": 5.665}, "sites": [["Zr", "8g", 0.0196, 0.1414, 0.2278], ["Zr", "8g", 0.0823, 0.6031, 0.0386], ["Zr", "8g", 0.1856, 0.7172, 0.487], ["Te", "8g", 0.0329, 0.2113, 0.7265]], "relaxed_in": "r²SCAN", "starting_structure": "a calculated one from the Materials Project"}, "values": {"replaces": "Te", "heat_of_solution_from_its_element_eV": 0.05, "chemical_potential_of_the_replaced_atom_for_that_heat_from_its_element_eV": -2.31, "heat_of_solution_at_saturation_eV": 0.35, "change_of_volume_Å3_per_solute_atom": -3.9, "solute_moment_μB": 3.5}, "ground_state": {"method": "r²SCAN", "program": "dft", "energy_above_hull_meV_per_atom": 0, "magnetic_order": "none"}, "notes_on_the_results": {"notes": ["Its heat of solution on Te is 0.05 eV, counted from antiferromagnetic δ-Mn (space group Im-3m, lower in r²SCAN than its usual form). That is for the growth of the host that favours the solute most, with a chemical potential, counted from the element at 0 K, of −2.31 eV for Te, in equilibrium with elemental Zr. The heat would be 0.88 eV on Zr3, 0.95 eV on Zr1 and 1.12 eV on Zr2, in the growth that favours each. So those differences needn't be site preferences. The Mn prefers the site of Te to that of Zr3 by 0.90 eV where the host is grown poorest in Te, and the site of Te to that of Zr3 by 0.58 eV where it is poorest in Zr. At saturation the heat on Te is 0.35 eV, with chemical potentials, counted from the elements at 0 K, of −0.30 eV for Mn and −2.31 eV for Te, in equilibrium with elemental Zr and solid Zr₆MnTe₂ from the Materials Project. The higher the heat at saturation, the less dissolves.", "With the Mn on Te, relaxing moves the nearest atoms: 9 Zr by 0.02 to 0.14 Å inwards. The Mn ends 0.04 Å off the site, and as nearest neighbours has 9 Zr at 2.77 to 3.08 Å. By the cell's stress and the host's bulk modulus, each atom of Mn would shrink the crystal by 3.9 Å³, or 17% of a mean atom's volume. The Mn has a moment of 3.52 μB. A real solute's may fluctuate or be screened, which this calculation can't show, and its size and heat depend on it. The cell has a net moment of 2.68 μB, along the solute's. The host's largest moments, up to 0.17 μB, are on 1 Zr at 2.9 Å from the solute's site.", "On Zr3 the Mn would change the volume by −4.9 Å³, has a moment of 4.02 μB, and has 3 Te at 2.84 to 3.26 Å and 8 Zr at 2.99 to 3.46 Å. On Zr1 it would change the volume by −4.4 Å³, has a moment of 4.03 μB, and has 4 Te at 2.88 to 2.98 Å and 8 Zr at 3.06 to 3.55 Å. On Zr2 it would change the volume by −4.0 Å³, has a moment of 4.07 μB, and has 2 Te at 2.90 to 3.25 Å and 7 Zr at 2.96 to 3.40 Å.", "No site between the atoms was calculated. Each cell was relaxed again after the Mn had been pushed 0.3 Å off its place, so that no symmetry could hold it. That gained no more than 0.02 eV. A lower form may still have been missed. Zero-point motion and the entropy of vibrations are left out."]}, "run_times": {"this_property": ["Choice of a supercell: 3 s on 16 vCPUs (AMD EPYC).", "r²SCAN single point (16 atoms, 375 k-points): 31 s on 16 vCPUs (AMD EPYC).", "r²SCAN single point, 10 runs: from 14 s (16 atoms, 375 k-points) to 8.9 min (48 atoms, 5×5×5 k-mesh, spin-polarised) on 16 vCPUs (AMD EPYC), summing to 41 min.", "r²SCAN relaxation in a fixed cell, 16 runs (48 atoms, 16 k-points): from 41 s (4 steps) to 3.6 min (spin-polarised, 7 steps) on 16 vCPUs (AMD EPYC), summing to 34 min.", "Together these used 20 vCPU-hours.", "Its runs, timed or not, include those on the perfect crystal, but not any shared ones behind its elements' energies and its competing phases."]}}